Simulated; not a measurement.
{"material": "amorphous SiO₂/largely crystalline HfO₂ with an oxide layer of 50% Li and 50% Sn, at 3.6×10¹⁴ cations/cm²", "family": "thinner and thicker dipole layers between amorphous silica and largely crystalline hafnia", "design": {"dopant": "Sn", "codopant": "Li", "share": 50, "cations": 4}, "added_cations_1e14_per_cm2": {"Li": 1.81, "Sn": 1.81}, "method": "Learned potentials made this structure. NEP89 quenched the two films, and PET-MAD relaxed them, and then, with every mass set to 25 u, melted the middle of the stack at 5000 K, held it at 3200 K for 4.5 ps, cooled it to 1400 K in 9 ps and then to 100 K, and relaxed it. r²SCAN at 500 eV (PAW, Γ point, dipole correction) then relaxed it for up to 12 steps, towards 0.12 eV/Å. Atoms tagged 0 stayed where the potentials put them, and those tagged 2 moved as one body. The undoped stacks' and crystalline oxides' values were calculated beforehand in the DFT code, with the same PAW files. A threshold shift is the vacuum step of a blank, which is the same stack with a layer of HfO₂, less this stack's. The blank's layer has as many cations as this one. What HSE06 adds to the blank is taken from a blank with eight. No cell was tested for whether bonds still join the silica to the hafnia.", "check_against_measurements": "At this dose the method failed its check. With La, Al and Y, mean shifts from the blank were 0.165 V off, where predicting no shift gives 0.166, though the three came out in the measured order. From the stack with no layer, which wasn't the check's zero, they were 0.05 V off. The measured values were interpolated or scaled from other doses, and the other elements and quantities are unchecked at this one. No measured shift was compared for Li. No measured shift was compared for Sn.", "limits": "There is no silicon channel, gate metal or fixed charge, and the layer was put at the interface by hand. The potentials have no explicit long-range electrostatics. PET-MAD's energies favour large dipoles more than r²SCAN's do, so it probably exaggerates differences between layers. The slab's free faces can set its gap. The melt's height is fixed by an assumed volume for each oxide, which the added thickness mostly repeats.", "note": "This is one small glass. Its step scatters from glass to glass by 0.6 to 1.2 V, depending on the layer, so only the mean of many is a prediction. A state's shares are as the DFT code divides it among the atoms, and another division would give other shares.", "zero_of_the_shifts": "The blank only adds HfO₂ to HfO₂, which should shift nothing, yet its vacuum step lies 0.21 ± 0.05 V from that of the stack with no layer, for an unknown cause. So the zero of these shifts is unsure by about that much, and those from the blank were mostly more negative than the measured ones.", "threshold_shift_of_all_cells_V": {"mean": -0.306, "standard_error": 0.077, "cells": 124, "mean_from_the_stack_with_no_layer": -0.094}, "r2SCAN": {"vacuum_step_hafnia_less_silica_eV": -1.915, "slab_gap_eV": 3.501, "highest_filled_state_shares": {"O": 0.95, "Si": 0.0, "Hf": 0.05, "Li": 0.0, "Sn": 0.0}, "lowest_empty_state_shares": {"O": 0.51, "Si": 0.0, "Hf": 0.27, "Li": 0.0, "Sn": 0.21}, "threshold_shift_V": 0.046, "largest_force_left_eV_per_angstrom": 0.092, "dopants": {"Li": {"effective_coordination_number": 3.33, "oxygen_bond_angstrom": 1.945, "share_of_its_oxygens_on_Si": 0.14, "share_of_its_oxygens_on_Hf": 0.86}, "Sn": {"effective_coordination_number": 5.19, "oxygen_bond_angstrom": 2.053, "share_of_its_oxygens_on_Si": 0.18, "share_of_its_oxygens_on_Hf": 0.91}}, "Si_O_Si_bridges": 43, "oxygens_on_one_Si": 10, "O_O_bonds": 0}, "structure_from_the_learned_potentials": {"cell_angstrom": [10.5, 10.5, 27.0], "elements": "O O O O Si O O Si Si Si O O Si O O O O Si Si O O O O O Si Si O Si O O O O O Si Si Si O Si Si Si Si O O O O O O Si O O O O O O O O O O Si Si Si O O Si O O Si O O O Si O O O Hf O O Hf O O O Hf O O Hf O Hf Hf O O O O Hf Hf Hf O O O Hf Hf O O O O O O O Hf Hf Hf Hf O O Hf Hf O O O O Hf O O Hf Hf O Hf O Hf O O O Hf O O O O O O Hf O O O O O Li O O O Sn Sn Li O O", "tags": "010010111110011101101110100110101000000001110010011010100001000001101110212112121222212221121112211222222211111112221111121121121212121222221211111111111", "positions_angstrom": [[6.782, 2.084, 7.376], [9.383, 8.25, 10.737], [2.41, 1.189, 8.174], [6.141, 0.869, 5.137], [0.963, 10.466, 13.564], [6.708, 7.78, 6.405], [7.005, 7.202, 10.272], [10.252, 2.031, 10.853], [10.353, 4.923, 9.637], [10.143, 8.262, 12.212], [2.923, 6.28, 12.227], [4.824, 8.987, 5.258], [7.979, 6.825, 6.823], [5.508, 10.086, 11.914], [5.453, 7.421, 12.23], [9.047, 5.742, 10.138], [10.348, 5.186, 8.058], [2.298, 0.545, 9.668], [8.536, 7.231, 9.772], [9.706, 1.882, 7.779], [1.222, 1.368, 10.563], [8.048, 1.456, 15.326], [4.726, 6.215, 9.695], [5.014, 4.557, 7.574], [5.163, 0.852, 11.003], [10.426, 5.354, 6.443], [1.465, 5.712, 5.991], [1.429, 5.708, 11.974], [2.043, 9.468, 9.273], [2.702, 5.34, 8.269], [1.162, 5.5, 10.383], [10.083, 3.88, 5.886], [10.176, 3.387, 9.995], [9.359, 0.531, 8.613], [7.016, 2.098, 5.764], [4.957, 0.007, 5.865], [5.346, 5.989, 5.315], [6.513, 0.741, 8.233], [1.21, 9.049, 7.897], [5.143, 7.518, 5.925], [9.977, 2.309, 6.232], [9.193, 8.42, 13.515], [0.499, 3.332, 15.339], [0.395, 6.864, 12.455], [9.336, 6.486, 5.948], [7.905, 10.429, 8.252], [3.646, 0.693, 10.523], [2.366, 6.455, 7.142], [0.948, 1.643, 5.898], [4.205, 8.652, 13.898], [6.11, 0.96, 9.73], [7.331, 5.355, 7.012], [1.728, 9.652, 14.718], [8.602, 1.874, 5.424], [4.118, 3.749, 10.041], [1.222, 7.476, 7.687], [6.362, 3.542, 5.363], [3.753, 7.246, 6.788], [2.174, 0.802, 6.578], [5.751, 6.453, 10.925], [5.979, 4.816, 6.293], [10.334, 9.829, 8.172], [5.356, 10.391, 7.462], [4.13, 4.898, 8.89], [1.809, 9.721, 6.549], [1.705, 1.4, 13.413], [4.791, 3.676, 11.548], [3.577, 0.885, 5.757], [9.279, 0.925, 10.164], [5.53, 2.249, 11.735], [5.528, 8.943, 13.041], [8.545, 7.534, 8.143], [7.506, 5.589, 20.037], [2.335, 6.874, 18.236], [2.254, 6.708, 20.334], [0.501, 6.339, 16.339], [1.136, 4.315, 12.741], [9.256, 1.456, 20.335], [3.286, 2.169, 15.772], [7.504, 8.115, 19.845], [7.637, 6.922, 16.093], [4.004, 4.124, 21.434], [3.996, 2.867, 19.85], [5.754, 8.08, 21.796], [2.254, 1.459, 20.335], [4.258, 10.071, 16.91], [5.756, 6.706, 20.328], [4.003, 9.373, 21.432], [2.257, 5.274, 21.863], [3.816, 3.693, 12.802], [9.469, 8.862, 16.581], [0.501, 8.114, 19.847], [7.688, 8.142, 17.672], [2.279, 3.254, 13.987], [3.882, 2.729, 17.641], [5.757, 5.272, 21.857], [0.502, 2.865, 19.852], [1.921, 9.217, 17.527], [2.394, 0.274, 16.243], [5.755, 1.457, 20.333], [9.255, 2.829, 21.805], [2.252, 8.081, 21.803], [5.754, 0.021, 21.86], [2.255, 0.023, 21.861], [4.004, 0.342, 20.041], [7.504, 2.864, 19.849], [8.597, 4.295, 14.438], [9.06, 5.259, 16.12], [7.473, 1.354, 17.235], [0.472, 2.575, 17.576], [2.411, 5.523, 16.675], [5.772, 7.258, 18.042], [7.214, 4.498, 16.871], [0.504, 9.37, 21.432], [7.505, 9.369, 21.43], [9.255, 0.019, 21.862], [2.042, 3.908, 17.704], [0.686, 9.536, 12.248], [6.759, 9.276, 14.015], [8.498, 9.669, 14.881], [9.2, 6.907, 18.274], [7.505, 0.34, 20.043], [3.931, 6.667, 13.887], [5.822, 5.807, 16.39], [9.254, 8.078, 21.8], [0.43, 7.919, 17.608], [0.57, 1.0, 16.442], [7.506, 4.123, 21.43], [4.386, 4.613, 17.145], [9.254, 5.272, 21.859], [2.733, 5.169, 14.771], [0.505, 4.121, 21.436], [7.237, 9.939, 16.915], [5.754, 2.832, 21.801], [9.928, 0.399, 14.082], [0.505, 0.338, 20.042], [0.507, 5.587, 20.043], [2.253, 2.831, 21.807], [9.257, 6.706, 20.33], [3.996, 8.117, 19.847], [2.339, 1.491, 18.234], [4.004, 5.591, 20.042], [9.646, 2.333, 12.302], [9.155, 1.53, 18.23], [7.978, 4.186, 18.537], [5.718, 1.841, 18.092], [3.891, 7.025, 16.121], [5.605, 5.719, 14.43], [3.844, 8.359, 17.715], [9.518, 2.482, 14.252], [7.03, 4.907, 13.425], [9.623, 4.095, 17.56], [5.902, 4.94, 11.623]]}, "structure_after_r2SCAN": {"cell_angstrom": [10.5, 10.5, 27.0], "elements": "O O O O Si O O Si Si Si O O Si O O O O Si Si O O O O O Si Si O Si O O O O O Si Si Si O Si Si Si Si O O O O O O Si O O O O O O O O O O Si Si Si O O Si O O Si O O O Si O O O Hf O O Hf O O O Hf O O Hf O Hf Hf O O O O Hf Hf Hf O O O Hf Hf O O O O O O O Hf Hf Hf Hf O O Hf Hf O O O O Hf O O Hf Hf O Hf O Hf O O O Hf O O O O O O Hf O O O O O Li O O O Sn Sn Li O O", "tags": "010010111110011101101110100110101000000001110010011010100001000001101110212112121222212221121112211222222211111112221111121121121212121222221211111111111", "positions_angstrom": [[6.782, 2.084, 7.376], [9.356, 8.211, 10.686], [2.41, 1.189, 8.174], [6.141, 0.869, 5.137], [0.858, 10.443, 13.465], [6.708, 7.78, 6.405], [6.961, 7.21, 10.278], [10.246, 2.042, 10.816], [10.294, 4.932, 9.622], [10.062, 8.248, 12.17], [2.8, 6.314, 12.197], [4.824, 8.987, 5.258], [7.979, 6.825, 6.823], [5.506, 10.063, 11.898], [5.398, 7.395, 12.24], [8.942, 5.686, 10.101], [10.348, 5.186, 8.058], [2.294, 0.537, 9.661], [8.487, 7.2, 9.754], [9.706, 1.882, 7.779], [1.209, 1.357, 10.548], [7.921, 1.426, 15.201], [4.689, 6.215, 9.706], [5.014, 4.557, 7.574], [5.154, 0.839, 10.997], [10.426, 5.354, 6.443], [1.465, 5.712, 5.991], [1.315, 5.732, 11.949], [2.051, 9.461, 9.269], [2.702, 5.34, 8.269], [1.058, 5.601, 10.357], [10.083, 3.88, 5.886], [10.214, 3.387, 9.949], [9.359, 0.531, 8.613], [7.016, 2.098, 5.764], [4.957, 0.007, 5.865], [5.346, 5.989, 5.315], [6.513, 0.741, 8.233], [1.21, 9.049, 7.897], [5.143, 7.518, 5.925], [9.977, 2.309, 6.232], [9.065, 8.479, 13.422], [0.369, 3.324, 15.26], [0.262, 6.835, 12.507], [9.336, 6.486, 5.948], [7.905, 10.429, 8.252], [3.631, 0.691, 10.537], [2.366, 6.455, 7.142], [0.948, 1.643, 5.898], [4.07, 8.658, 13.828], [6.099, 0.976, 9.729], [7.331, 5.355, 7.012], [1.548, 9.604, 14.649], [8.602, 1.874, 5.424], [4.108, 3.726, 10.014], [1.222, 7.476, 7.687], [6.362, 3.542, 5.363], [3.753, 7.246, 6.788], [2.174, 0.802, 6.578], [5.717, 6.449, 10.927], [5.979, 4.816, 6.293], [10.334, 9.829, 8.172], [5.356, 10.391, 7.462], [4.13, 4.898, 8.89], [1.809, 9.721, 6.549], [1.636, 1.358, 13.346], [4.756, 3.656, 11.522], [3.577, 0.885, 5.757], [9.267, 0.928, 10.16], [5.496, 2.235, 11.753], [5.433, 8.924, 13.026], [8.545, 7.534, 8.143], [7.247, 5.571, 19.921], [2.087, 6.842, 18.116], [1.995, 6.69, 20.218], [0.255, 6.308, 16.232], [1.064, 4.295, 12.646], [8.997, 1.439, 20.219], [3.111, 2.135, 15.687], [7.245, 8.098, 19.729], [7.418, 6.811, 16.054], [3.745, 4.107, 21.318], [3.737, 2.85, 19.735], [5.496, 8.063, 21.681], [1.995, 1.442, 20.219], [4.042, 10.019, 16.823], [5.497, 6.689, 20.213], [3.745, 9.356, 21.316], [1.998, 5.256, 21.748], [3.746, 3.69, 12.747], [9.239, 8.825, 16.462], [0.242, 8.097, 19.732], [7.43, 8.134, 17.554], [2.185, 3.23, 13.892], [3.651, 2.715, 17.561], [5.499, 5.255, 21.741], [0.244, 2.848, 19.736], [1.682, 9.196, 17.43], [2.185, 0.258, 16.149], [5.496, 1.44, 20.218], [8.996, 2.812, 21.689], [1.993, 8.064, 21.687], [5.496, 0.004, 21.744], [1.997, 0.006, 21.745], [3.745, 0.325, 19.925], [7.245, 2.847, 19.733], [8.445, 4.243, 14.35], [8.848, 5.223, 16.026], [7.238, 1.416, 17.094], [0.24, 2.546, 17.465], [2.153, 5.477, 16.568], [5.531, 7.213, 17.94], [6.971, 4.317, 16.739], [0.245, 9.352, 21.316], [7.246, 9.352, 21.314], [8.996, 0.002, 21.746], [1.804, 3.878, 17.617], [0.631, 9.494, 12.164], [6.62, 9.22, 14.064], [8.384, 9.723, 14.796], [8.954, 6.915, 18.172], [7.246, 0.322, 19.927], [3.8, 6.665, 13.849], [5.619, 5.703, 16.342], [8.995, 8.061, 21.684], [0.182, 7.892, 17.496], [0.339, 0.968, 16.32], [7.247, 4.106, 21.314], [4.135, 4.592, 17.102], [8.995, 5.255, 21.743], [2.587, 5.129, 14.693], [0.246, 4.104, 21.32], [7.068, 9.982, 16.876], [5.495, 2.815, 21.686], [9.816, 0.415, 13.922], [0.246, 0.321, 19.926], [0.248, 5.57, 19.927], [1.994, 2.814, 21.691], [8.998, 6.688, 20.214], [3.737, 8.1, 19.731], [2.093, 1.459, 18.118], [3.745, 5.573, 19.926], [9.603, 2.397, 12.235], [8.903, 1.53, 18.11], [7.74, 4.154, 18.434], [5.468, 1.811, 17.99], [3.667, 6.989, 16.025], [5.43, 5.639, 14.394], [3.594, 8.314, 17.6], [9.413, 2.464, 14.167], [6.861, 4.83, 13.386], [9.403, 4.082, 17.471], [5.86, 4.924, 11.61]]}, "run_times": ["melt and quench of 2 cells with the learned potential PET-MAD, 64 runs (153 atoms): 2,410 to 6,810 s each on 4 vCPUs (AMD EPYC, Intel Xeon).", "r²SCAN relaxation, 128 runs (153 atoms): 100 to 807 s each on 16 vCPUs (AMD EPYC, Intel Xeon).", "HSE06 single point, 4 runs (153 atoms): 536 to 932 s each on 16 vCPUs (AMD EPYC, Intel Xeon)."]}